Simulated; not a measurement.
{"formula": "Cs2PdSb2", "space_group": "Cmcm", "property": "Seebeck coefficient against doping and temperature", "of": {"carriers": "electrons"}, "method": {"name": "Boltzmann equation at a constant relaxation time, on r²SCAN's bands with spin–orbit coupling and without rVV10", "program": "The DFT code and BoltzTraP2 26.3.1", "known_error": "In our tests on 18 doped crystals with gaps under 1 eV in r²SCAN, it missed 76 measured coefficients by 24 μV/K in the median, and nine in ten by under 100."}, "notes": ["BoltzTraP2 interpolated the bands from 357 k-points that symmetry leaves distinct, and misses further points near the edges by about 2 meV.", "In an intermetallic compound of a transition metal, HSE06 can make the gap far too wide.", "Each mass is that of one parabolic band with as many electrons and the same conductivity or Seebeck coefficient. Those are of the electrons alone, and count the undoped crystal's own among them.", "The values without an axis are for grains of all orientations side by side.", "While one sign of carrier conducts, the coefficient depends on how the relaxation time changes with energy, and not on its length. The second set of values has scattering in proportion to the density of states, which in doped crystals missed measurements by more, nearly always falling short, and sometimes had the wrong sign.", "The highest power factor is sought among the dopings of 10¹⁷ to 10²¹ per cm³ that give the coefficient the carriers' own sign, and leave the Fermi level within 0.5 eV of the gap.", "Doping only moves the Fermi level in the static crystal's bands, which is crude at 10²¹ per cm³. Phonon drag and polarons are left out, and whether the crystal can be so doped or so heated isn't calculated.", "The remaining notes are on the crystal's structure and ground state.", "Without spin–orbit coupling, a narrow gap in r²SCAN+rVV10 of a compound of Sb, Te, Hg or Tl can be too wide as well as too narrow."], "caution": "Some of these results are doubtful; see the notes after them.", "structure": {"cell": {"a": 7.532, "b": 15.06, "c": 6.772}, "sites": [["Cs", "4c", 0, 0.1988, 0.25], ["Cs", "4c", 0, 0.6036, 0.25], ["Pd", "4a", 0, 0, 0], ["Sb", "8g", 0.1851, 0.8992, 0.25]], "relaxed_in": "r²SCAN+rVV10", "starting_structure": "a calculated one from the Materials Project"}, "values": {"net_doping_per_cm3": [1e+18, 1e+19, 1e+20, 1e+21], "seebeck_coefficient_microvolt_per_K": {"300 K": [-574, -378, -193, -57], "600 K": [-669, -472, -278, -106], "900 K": [-454, -507, -323, -137]}, "seebeck_coefficient_with_scattering_by_density_of_states_microvolt_per_K": {"300 K": [-506, -310, -132, -47], "600 K": [-613, -416, -226, -80], "900 K": [-521, -468, -280, -108]}, "seebeck_coefficient_by_axis_microvolt_per_K": {"a": {"300 K": [-587, -390, -205, -61], "600 K": [-678, -481, -286, -105], "900 K": [-572, -516, -325, -133]}, "b": {"300 K": [-538, -340, -151, -45], "600 K": [-627, -431, -238, -100], "900 K": [-337, -476, -301, -139]}, "c": {"300 K": [-572, -375, -189, -51], "600 K": [-664, -468, -274, -111], "900 K": [-278, -496, -326, -146]}}, "conductivity_over_relaxation_time_1e18_per_ohm_m_s": {"300 K": [0.038, 0.38, 3.6, 27], "600 K": [0.031, 0.31, 3.0, 26], "900 K": [0.072, 0.29, 2.7, 24]}, "conductivity_over_relaxation_time_by_axis_1e18_per_ohm_m_s": {"a": {"300 K": [0.063, 0.63, 6.2, 54], "600 K": [0.058, 0.57, 5.7, 51], "900 K": [0.12, 0.54, 5.2, 47]}, "b": {"300 K": [0.018, 0.18, 1.5, 5.7], "600 K": [0.011, 0.11, 0.98, 6.0], "900 K": [0.023, 0.084, 0.77, 6.0]}, "c": {"300 K": [0.032, 0.32, 3.0, 20], "600 K": [0.026, 0.26, 2.5, 20], "900 K": [0.069, 0.24, 2.2, 20]}}, "undoped_seebeck_coefficient_microvolt_per_K": {"600 K": -437, "900 K": -359}, "undoped_seebeck_coefficient_with_scattering_by_density_of_states_microvolt_per_K": {"600 K": -654, "900 K": -488}, "undoped_seebeck_coefficient_by_axis_microvolt_per_K": {"a": {"600 K": -692, "900 K": -541}, "b": {"600 K": -339, "900 K": -206}, "c": {"600 K": -93, "900 K": -123}}, "undoped_conductivity_over_relaxation_time_1e18_per_ohm_m_s": {"600 K": 0.0017, "900 K": 0.06}, "undoped_conductivity_over_relaxation_time_by_axis_1e18_per_ohm_m_s": {"a": {"600 K": 0.0027, "900 K": 0.097}, "b": {"600 K": 0.0006, "900 K": 0.02}, "c": {"600 K": 0.0018, "900 K": 0.062}}, "undoped_carriers_of_each_sign_per_cm3": {"600 K": 4e+16, "900 K": 1.7e+18}, "fermi_level_above_the_conduction_band_bottom_eV": {"300 K": [-0.11, -0.05, 0.02, 0.16], "600 K": [-0.28, -0.16, -0.03, 0.14], "900 K": [-0.41, -0.29, -0.11, 0.12]}, "conductivity_mass_in_electron_masses": {"300 K": [0.75, 0.75, 0.79, 1.1], "600 K": [0.9, 0.9, 0.93, 1.1], "900 K": [1.0, 1.0, 1.0, 1.2]}, "seebeck_mass_in_electron_masses": {"300 K": [1.9, 1.9, 1.9, 1.9], "600 K": [2.0, 2.0, 2.0, 1.9], "900 K": [1.9, 1.9, 1.9, 1.8]}, "highest_power_factor_over_relaxation_time_1e10_W_per_m_K2_s": {"300 K": 14, "600 K": 33, "900 K": 47}, "doping_at_that_power_factor_per_cm3": {"300 K": 2e+20, "600 K": 5e+20, "900 K": 7e+20}, "seebeck_coefficient_at_that_power_factor_microvolt_per_K": {"300 K": -139, "600 K": -158, "900 K": -169}, "gap_of_these_bands_eV": 0.94}, "ground_state": {"method": "r²SCAN+rVV10", "program": "dft", "energy_above_hull_meV_per_atom": 0, "magnetic_order": "none"}, "notes_on_the_results": {"notes": ["The undoped crystal's own electrons and holes change the coefficient by 10 μV/K or more up to 10¹⁹ per cm³ at 900 K, and the second set's often at heavier doping and lower temperature too. Those values hang on the gap, and on giving electrons and holes the same relaxation time. HSE06 gives these bands a gap of 1.23 eV.", "The bands have a gap of 0.94 eV, against a gap of 0.96 eV without spin–orbit coupling.", "Within 0.3 eV of their bottom, the conduction bands have minima at a point near k = (0.55, 0.02, 0.32) (4 valleys), at Γ (one valley, 0.16 eV higher), at a point near k = (0.55, 0.02, 0.5) (2 valleys, 0.18 eV higher) and at the zone-boundary point k = (0.5, 0.5, 0) (one valley, 0.22 eV higher). Here k is in the reciprocal axes of the conventional cell. Valleys with a barrier of under 15 meV between them count as one.", "The undoped values hang on the gap, and the coefficient above all on the assumption that electrons and holes have the same relaxation time. At 600 K they hold only for a perfect crystal, since a real one's defects can outnumber so few carriers. At 300 K the gap is too wide for the sums to give them."]}, "run_times": {"this_property": ["r²SCAN single point, 2 runs (10 atoms): 10 s (36 k-points) and 14 s (96 k-points) on 4 vCPUs (AMD EPYC).", "r²SCAN single point with band energies, 3 runs (10 atoms, 36 k-points): from 14 s (bands at 34 k-points) to 28 s (bands at 45 k-points) on 4 vCPUs (AMD EPYC), summing to 66 s.", "r²SCAN+SOC single point with band energies, 3 runs (10 atoms, 36 k-points): from 21 s (bands at 24 k-points) to 87 s (bands at 236 k-points) on 16 vCPUs (AMD EPYC), summing to 2.7 min.", "BoltzTraP2, band interpolation and Boltzmann transport (10 atoms, 9 bands, 357 irreducible k-points): 3 s on 4 vCPUs (AMD EPYC).", "BoltzTraP2, band interpolation and search for valleys (10 atoms, 9 bands, 357 irreducible k-points): 2 s on 4 vCPUs (AMD EPYC).", "Together these used 50 vCPU-minutes."]}}